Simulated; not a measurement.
{"formula": "YRhZn", "space_group": "P-62m", "property": "relaxed structure and formation energy", "method": {"name": "r²SCAN", "program": "dft", "known_error": "On alloys and other crystals with few anions or none in our tests, it missed measured formation enthalpies by 0.05 eV per atom and volumes by 1.5% on average. Its competing phases and elements may have used any of our builds. Put on one zero, their energies agreed within 0.13 meV per atom in nine of ten, but about one magnetic run in fifty ended in another state."}, "notes": ["A learned potential took the relaxation's first steps, and DFT finished it. No distortion of lower symmetry was looked for, except any that an order of spins or orbitals brings, so the crystal may be unstable against one.", "The hull is built from a list of measured and predicted phases of these elements, in the same method. Most of those were relaxed by a learned potential and then loosely by DFT, which in a few left the potential's cell as it was.", "In our tests the cohesive energies of 22 transition metals missed by 0.4 eV per atom on average, and a compound carries its elements' errors in proportion.", "The states at the Fermi level are averaged over about 0.1 eV.", "A label such as Rh1 counts that element's sites, in the structure's order.", "The formation energy is relative to hcp Y (ferromagnetic in r²SCAN, unlike the real metal; the moments lower that metal by about 40 meV per Y atom), fcc Rh and hcp Zn."], "structure": {"cell": {"a": 7.076, "c": 3.888}, "sites": [["Y", "3f", 0.4079, 0, 0], ["Rh", "1a", 0, 0, 0], ["Rh", "2d", "1/3", "2/3", 0.5], ["Zn", "3g", 0.7554, 0, 0.5]], "relaxed_in": "r²SCAN", "before_relaxation": {"source": "a calculated one from the Open Quantum Materials Database", "space_group": "P-62m", "cell": {"a": 7.098, "c": 3.946}, "sites": [["Y", "3f", 0.408, 0, 0], ["Rh", "1a", 0, 0, 0], ["Rh", "2d", "1/3", "2/3", 0.5], ["Zn", "3g", 0.7548, 0, 0.5]]}}, "values": {"formation_energy_eV_per_atom": -0.737, "energy_above_hull_meV_per_atom": 16, "cohesive_energy_eV_per_atom": 4.41, "band_gap_eV": 0.0, "states_at_fermi_level_per_eV_per_atom": 0.46, "unenhanced_sommerfeld_coefficient_mJ_per_K2_per_mol_of_atoms": 1.08, "density_g_per_cm3": 7.6, "volume_Å3_per_atom": 18.73, "magnetic_order": "none", "dimensions_of_bonding": 3, "is_polar": false, "nearest_neighbours_Å": {"Rh–Zn": 2.6, "Y–Rh": 2.89}, "neighbours": {"Y": "5 Rh at 2.89 Å and 6 Zn (2 at 3.13 and 4 at 3.18 Å)", "Rh1": "6 Zn at 2.60 Å and 3 Y at 2.89 Å", "Rh2": "3 Zn at 2.73 Å and 6 Y at 2.89 Å", "Zn": "4 Rh (2 at 2.60 and 2 at 2.73 Å), 2 Zn at 3.00 Å and 6 Y (2 at 3.13 and 4 at 3.18 Å)"}, "shortest_distances_of_other_pairs_Å": {"Y–Y": 3.71, "Rh–Rh": 3.89}, "lowest_mixture_of_other_formulas": [{"formula": "Y2Rh2Zn", "space_group": "Immm", "share_of_atoms": 0.714, "formation_energy_eV_per_atom": -0.816, "structure_is_from": "OQMD"}, {"formula": "YRhZn4", "space_group": "F-43m", "share_of_atoms": 0.286, "formation_energy_eV_per_atom": -0.519, "structure_is_from": "Alexandria"}], "energy_above_that_mixture_meV_per_atom": -6}, "notes_on_the_results": {"notes": ["The crystal lies 16 meV per atom above another structure of this formula, one from the Materials Project in space group Pnma. That structure has a formation energy of −0.753 eV per atom and 18.7 Å³ per atom, and is listed with 12 atoms in its primitive cell. On its own mesh of k-points, that structure's gap is zero in r²SCAN.", "No lower state came from starting with parallel or opposed spins."]}, "run_times": {"relaxation_and_ground_state": ["The learned potential PET-MAD, first guess at the structure, which DFT may not use (9 atoms): 14 s on 4 vCPUs (Intel Xeon).", "r²SCAN single point, 10 runs (9 atoms): from 12 s (324 k-points, light settings) to 33 s (225 k-points, spin-polarised, light settings) on 4 vCPUs (Intel Xeon), summing to 3.9 min.", "r²SCAN single point, 3 runs (18 atoms, spin-polarised, light settings): from 15 s (162 k-points) to 34 s (5×5×5 k-mesh) on 16 vCPUs, summing to 65 s.", "r²SCAN relaxation (9 atoms, 270 k-points, 5 steps): 50 s on 4 vCPUs (Intel Xeon).", "r²SCAN relaxation (9 atoms, 637 k-points, 5 steps): 13 s on 16 vCPUs (Intel Xeon).", "r²SCAN single point with band energies (9 atoms, 360 k-points, bands at 144 k-points): 18 s on 16 vCPUs (Intel Xeon).", "Together these used 46 vCPU-minutes."]}}